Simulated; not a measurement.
{"formula": "Ba2Pt3O8", "space_group": "C2/m", "property": "spin–orbit splittings at the band edges", "method": {"name": "r²SCAN with spin–orbit coupling", "program": "dft", "known_error": "In our tests on 11 semiconductors with no atom heavier than tellurium, r²SCAN's split-off energies were typically 5% under the measured ones (in Carrier and Wei, arXiv:cond-mat/0403409), while its gaps are usually too narrow, and its spin splittings have had only one test against measurement (Sakano et al., arXiv:1205.3005)."}, "notes": ["The bands, and so the gap, were made self-consistent with spin–orbit coupling, with no atom moved.", "The crystal has an inversion, which with time reversal keeps every level twofold, so no band's spins are split.", "Coordinates of k are in the reciprocal axes of the conventional cell.", "The remaining notes are on the crystal's structure and ground state.", "In our tests on compounds of Rh, Ir, Pd, Pt or Au with oxygen or a halogen, the gap in r²SCAN was typically 30 to 50% narrower than HSE06's, which may itself be too wide."], "caution": "The crystal's structure or ground state is in some doubt; see the notes after the results.", "values": {"r²SCAN_gap_without_the_coupling_eV": 1.15, "r²SCAN_gap_with_the_coupling_eV": 1.21, "valence_top_at": "zone-boundary point k = (0, 0, 0.5)", "conduction_bottom_at": "near k = (0, 0.38, 0.5)", "valence_spin_splitting_meV": 0, "valence_spin_splitting_coefficient_α_eV_Å": 0, "conduction_spin_splitting_meV": 0, "conduction_spin_splitting_coefficient_α_eV_Å": 0}, "structure": {"cell": {"a": 12.284, "b": 6.353, "c": 5.442, "beta": 109.95}, "sites": [["Ba", "4i", 0.2812, 0, 0.8282], ["Pt", "2a", 0, 0, 0], ["Pt", "4h", 0, 0.2519, 0.5], ["O", "4i", 0.0845, 0, 0.3973], ["O", "4i", 0.4086, 0, 0.5499], ["O", "8j", 0.0927, 0.2213, 0.8863]], "relaxed_in": "r²SCAN", "starting_structure": "a calculated one from the Alexandria database"}, "ground_state": {"method": "r²SCAN", "program": "dft", "energy_above_hull_meV_per_atom": 36, "magnetic_order": "none"}, "notes_on_the_results": {"notes": ["Without the coupling, neither edge is a threefold level that lies clear of the other bands, so no split-off energy is given.", "The remaining notes are on the crystal's structure and ground state.", "Learned potentials relaxed some other structures of this formula and put them higher, and DFT didn't calculate them, so one may still be lower."]}, "run_times": {"this_property": ["r²SCAN+SOC single point with band energies (13 atoms, 48 k-points, with a search for the band edges over many further k-points): 21 s on 16 vCPUs (AMD EPYC)."]}}